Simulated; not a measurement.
{"formula": "KAsO2", "space_group": "Pbcm", "property": "orbital make-up of the electronic states", "method": {"name": "r²SCAN, with Löwdin's projections of the states", "program": "our DFT code", "known_error": "In our tests on 61 crystals, our DFT code and VASP agreed within 0.05 eV on a centre and 1 point on a share nine times in ten, but another choice of orbitals often changes a share by 10 to 60% of itself, and typically moves a centre by 0.1 eV, or by 0.3 for an early metal's d and 0.7 for a metal's p."}, "notes": ["Our DFT code projects the states on free atoms' orbitals, made orthogonal by Löwdin's method, and our own script averages over energy, so counts and shares are approximate.", "A shell's centre is the mean energy of the middle 80% of its filled states, over all its element's atoms, and its marks are the means around their 10% and 90% points. Its count includes its share of the bonds, so a formally empty shell has one too.", "What a shell has below the lowest energy that is counted, as in the 2s bands of N, O and F, is left out, so its count can be short.", "Energies are from the valence-band top, and states are counted down to −12 eV, or −17 for K 3p and As 4s. A shell may have gaps between its marks, so its centre is a mean and needn't be a level. Weight in a distant band can pull a mark far out, and the centre too.", "The shares of the highest filled and the lowest empty state are means over any states that are degenerate with them. Those within 0.3 eV can differ, since a flatter band nearby can outweigh that state.", "The rest of the states lies in shells that aren't named, such as most elements' outer s, or in no orbital, as between the atoms. Most metals' empty p shells aren't projected on, so their neighbours' counts and shares take in part of that weight.", "The remaining notes are on the crystal's structure and ground state.", "The gap in r²SCAN is typically 20 to 30% too narrow, by our tests."], "values": {"filled_shells": {"K 3p": {"electrons_per_atom": 6.0, "centre_eV": -11.75, "lower_mark_eV": -11.9, "upper_mark_eV": -11.6}, "As 4s": {"electrons_per_atom": 1.3, "centre_eV": -6.81, "lower_mark_eV": -10.1, "upper_mark_eV": -0.2}, "As 4p": {"electrons_per_atom": 1.8, "centre_eV": -3.41, "lower_mark_eV": -6.1, "upper_mark_eV": -0.4}, "O 2p": {"electrons_per_atom": 5.0, "centre_eV": -2.42, "lower_mark_eV": -6.3, "upper_mark_eV": -0.3}}, "shares_within_0.3_eV_of_the_valence_band_top_percent": {"O 2p": 71, "As 4p": 13, "As 4s": 11, "the rest": 5}, "shares_within_0.3_eV_of_the_conduction_band_bottom_percent": {"As 4p": 57, "O 2p": 25, "As 4s": 1, "the rest": 17}, "shares_of_the_highest_filled_state_percent": {"O 2p": 71, "As 4p": 14, "As 4s": 12, "the rest": 3}, "shares_of_the_lowest_empty_state_percent": {"As 4p": 57, "O 2p": 27, "the rest": 16}}, "structure": {"cell": {"a": 7.189, "b": 7.434, "c": 5.393}, "sites": [["K", "4d", 0.1351, 0.0947, 0.25], ["As", "4d", 0.3535, 0.6245, 0.25], ["O", "4c", 0.765, 0.25, 0], ["O", "4d", 0.2133, 0.4423, 0.25]], "relaxed_in": "r²SCAN", "starting_structure": "a measured one from the Crystallography Open Database"}, "ground_state": {"method": "r²SCAN", "program": "our DFT code", "energy_above_hull_meV_per_atom": 0, "magnetic_order": "none"}, "notes_on_the_results": {"notes": ["The highest energy at which K 3p holds most of the states is −11.50 eV, and the next band begins 1.20 eV above that."]}, "run_times": {"this_property": ["Our DFT code, r²SCAN single point with density of states (16 atoms, 80 k-points, 704-point k-mesh for the density of states): 36 s on 16 vCPUs (AMD EPYC)."]}}